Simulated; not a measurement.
{"formula": "YRh3H6", "space_group": "R32", "property": "plasma frequency and Fermi velocity", "method": {"name": "r²SCAN", "program": "The DFT code and BoltzTraP2 26.3.1", "known_error": "In our tests on 28 metals, its plasma frequencies missed the measured ones by 13% in the median and were mostly too high, most of all in the magnets Fe and FeSn, at 1.7 and 2.6 times the measured."}, "notes": ["BoltzTraP2 interpolated the bands from 231 irreducible k-points. The sums over the Fermi surface are at 300 K, without spin–orbit coupling. The plasma frequency is Drude's, unscreened. All electrons are taken to have one mean free path λ, which isn't calculated. Correlations that make electrons heavier are left out."], "values": {"plasma_frequency_eV": 4.67, "rms_fermi_velocity_1e5_m_per_s": 5.29, "resistivity_times_mean_free_path_1e-16_ohm_m2": 12.1, "lowest_plasma_frequency_eV": 4.63, "highest_plasma_frequency_eV": 4.69, "resistivity_times_mean_free_path_along_best_axis_1e-16_ohm_m2": 12.1, "resistivity_times_mean_free_path_along_worst_axis_1e-16_ohm_m2": 12.1}, "structure": {"cell": {"a": 4.925, "c": 12.097}, "sites": [["Y", "3a", 0, 0, 0], ["Rh", "3b", 0, 0, 0.5], ["Rh", "6c", 0, 0, 0.2486], ["H", "9d", 0.5216, 0, 0], ["H", "9e", 0.3738, 0, 0.5]], "relaxed_in": "r²SCAN", "starting_structure": "a calculated one from the Alexandria database"}, "ground_state": {"method": "r²SCAN", "program": "dft", "energy_above_hull_meV_per_atom": 16, "magnetic_order": "none"}, "notes_on_the_results": {"notes": ["The plasma frequency is 4.69 eV in the ab plane and 4.63 along c, with a root mean square of 4.67.", "The resistivity times λ is 12.1 × 10⁻¹⁶ Ω m² in the ab plane and 12.1 along c, with a harmonic mean of 12.1."]}, "run_times": {"this_property": ["r²SCAN single point with band energies (10 atoms, 8×8×8 k-mesh, bands at 111 k-points): 34 s on 4 vCPUs (Intel Xeon).", "r²SCAN single point with band energies, 2 runs (10 atoms, 8×8×8 k-mesh): 7 s (bands at 231 k-points) and 12 s (bands at 320 k-points) on 16 vCPUs.", "BoltzTraP2, band interpolation and Boltzmann transport, 2 runs (10 atoms, 3 bands): 7 s (111 irreducible k-points) and 7 s (231 irreducible k-points) on 4 vCPUs (AMD EPYC).", "Together these used 8.3 vCPU-minutes."]}}